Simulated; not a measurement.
{"formula": "Ge5F12", "space_group": "P2_1/c", "property": "infrared spectrum", "method": {"name": "r²SCAN+rVV10, from the harmonic vibrations at Γ and the Born charges, with the response to a field in r²SCAN", "program": "dft", "known_error": "In our tests of r²SCAN on 200 measured infrared and Raman lines of 41 crystals, half of the frequencies were within 1.6% and nine in ten within 7%, soft ones worst, but no intensity was compared with a measurement."}, "notes": ["By symmetry, the optical modes are 24Ag + 24Bg, seen in Raman spectra alone; and 26Au + 25Bu, seen in infrared spectra alone.", "Only a few kinds of bond are examined in naming a mode's motion, so it may also stretch others.", "The lines are at their harmonic, transverse frequencies. Stability away from Γ wasn't calculated. Intensities are areas, averaged over directions and for a mole of the formula as it's written. A relative one has the largest as 100, and is null where symmetry forbids the line. Brackets give the direction of the field that is absorbed. Only the main shares of the kinetic energy are given.", "The remaining notes are on the crystal's structure and ground state.", "The gap of a halide in r²SCAN+rVV10 is typically 25 to 35% too narrow, by our tests."], "caution": "The crystal's structure or ground state is in some doubt; see the notes after the results.", "values": {"infrared_active_lines": 51, "strongest_line_cm-1": 506, "its_intensity_km_per_mol": 848, "total_intensity_km_per_mol": 6255, "highest_polar_longitudinal_frequency_cm-1": 693, "lines": [{"frequency_cm-1": 49, "symmetry": "Au (∥ b)", "relative_intensity": 4, "raman_active": false, "kinetic_energy": "Ge 75%, F 25%"}, {"frequency_cm-1": 49, "symmetry": "Bg", "relative_intensity": null, "raman_active": true, "kinetic_energy": "F 52%, Ge 48%"}, {"frequency_cm-1": 50, "symmetry": "Bg", "relative_intensity": null, "raman_active": true, "kinetic_energy": "F 55%, Ge 45%"}, {"frequency_cm-1": 53, "symmetry": "Ag", "relative_intensity": null, "raman_active": true, "kinetic_energy": "Ge 62%, F 38%"}, {"frequency_cm-1": 55, "symmetry": "Au (∥ b)", "relative_intensity": 2, "raman_active": false, "kinetic_energy": "Ge 84%, F 16%"}, {"frequency_cm-1": 64, "symmetry": "Au (∥ b)", "relative_intensity": 3, "raman_active": false, "kinetic_energy": "F 64%, Ge 36%"}, {"frequency_cm-1": 65, "symmetry": "Bu (⊥ b)", "relative_intensity": 56, "raman_active": false, "kinetic_energy": "Ge 68%, F 32%"}, {"frequency_cm-1": 66, "symmetry": "Ag", "relative_intensity": null, "raman_active": true, "kinetic_energy": "Ge 74%, F 26%"}, {"frequency_cm-1": 68, "symmetry": "Ag", "relative_intensity": null, "raman_active": true, "kinetic_energy": "Ge 50%, F 50%"}, {"frequency_cm-1": 74, "symmetry": "Bg", "relative_intensity": null, "raman_active": true, "kinetic_energy": "F 55%, Ge 45%"}, {"frequency_cm-1": 75, "symmetry": "Bu (⊥ b)", "relative_intensity": 14, "raman_active": false, "kinetic_energy": "Ge 69%, F 31%"}, {"frequency_cm-1": 76, "symmetry": "Bg", "relative_intensity": null, "raman_active": true, "kinetic_energy": "Ge 65%, F 35%"}, {"frequency_cm-1": 80, "symmetry": "Ag", "relative_intensity": null, "raman_active": true, "kinetic_energy": "F 60%, Ge 40%"}, {"frequency_cm-1": 88, "symmetry": "Bu (⊥ b)", "relative_intensity": 5, "raman_active": false, "kinetic_energy": "Ge 57%, F 43%"}, {"frequency_cm-1": 91, "symmetry": "Ag", "relative_intensity": null, "raman_active": true, "kinetic_energy": "F 53%, Ge 47%"}, {"frequency_cm-1": 95, "symmetry": "Bg", "relative_intensity": null, "raman_active": true, "kinetic_energy": "Ge 58%, F 42%"}, {"frequency_cm-1": 96, "symmetry": "Au (∥ b)", "relative_intensity": 7, "raman_active": false, "kinetic_energy": "Ge 54%, F 46%"}, {"frequency_cm-1": 100, "symmetry": "Bu (⊥ b)", "relative_intensity": 20, "raman_active": false, "kinetic_energy": "F 56%, Ge 44%"}, {"frequency_cm-1": 101, "symmetry": "Au (∥ b)", "relative_intensity": 0, "raman_active": false, "kinetic_energy": "F 65%, Ge 35%"}, {"frequency_cm-1": 106, "symmetry": "Ag", "relative_intensity": null, "raman_active": true, "kinetic_energy": "F 91%"}, {"frequency_cm-1": 108, "symmetry": "Au (∥ b)", "relative_intensity": 3, "raman_active": false, "kinetic_energy": "F 60%, Ge 40%"}, {"frequency_cm-1": 111, "symmetry": "Bu (⊥ b)", "relative_intensity": 8, "raman_active": false, "kinetic_energy": "F 50%, Ge 50%"}, {"frequency_cm-1": 115, "symmetry": "Bg", "relative_intensity": null, "raman_active": true, "kinetic_energy": "Ge 54%, F 46%"}, {"frequency_cm-1": 116, "symmetry": "Au (∥ b)", "relative_intensity": 0, "raman_active": false, "kinetic_energy": "Ge 61%, F 39%"}, {"frequency_cm-1": 123, "symmetry": "Bu (⊥ b)", "relative_intensity": 7, "raman_active": false, "kinetic_energy": "Ge 59%, F 41%"}, {"frequency_cm-1": 123, "symmetry": "Ag", "relative_intensity": null, "raman_active": true, "kinetic_energy": "Ge 58%, F 42%"}, {"frequency_cm-1": 126, "symmetry": "Bg", "relative_intensity": null, "raman_active": true, "kinetic_energy": "F 69%, Ge 31%"}, {"frequency_cm-1": 133, "symmetry": "Ag", "relative_intensity": null, "raman_active": true, "kinetic_energy": "F 68%, Ge 32%"}, {"frequency_cm-1": 133, "symmetry": "Bg", "relative_intensity": null, "raman_active": true, "kinetic_energy": "F 67%, Ge 33%"}, {"frequency_cm-1": 136, "symmetry": "Au (∥ b)", "relative_intensity": 5, "raman_active": false, "kinetic_energy": "Ge 54%, F 46%"}, {"frequency_cm-1": 138, "symmetry": "Bu (⊥ b)", "relative_intensity": 5, "raman_active": false, "kinetic_energy": "F 74%, Ge 26%"}, {"frequency_cm-1": 141, "symmetry": "Ag", "relative_intensity": null, "raman_active": true, "kinetic_energy": "Ge 51%, F 49%"}, {"frequency_cm-1": 143, "symmetry": "Ag", "relative_intensity": null, "raman_active": true, "kinetic_energy": "F 69%, Ge 31%"}, {"frequency_cm-1": 145, "symmetry": "Au (∥ b)", "relative_intensity": 4, "raman_active": false, "kinetic_energy": "Ge 57%, F 43%"}, {"frequency_cm-1": 148, "symmetry": "Bg", "relative_intensity": null, "raman_active": true, "kinetic_energy": "F 61%, Ge 39%"}, {"frequency_cm-1": 151, "symmetry": "Bu (⊥ b)", "relative_intensity": 11, "raman_active": false, "kinetic_energy": "F 57%, Ge 43%"}, {"frequency_cm-1": 161, "symmetry": "Au (∥ b)", "relative_intensity": 2, "raman_active": false, "kinetic_energy": "F 74%, Ge 26%"}, {"frequency_cm-1": 165, "symmetry": "Bg", "relative_intensity": null, "raman_active": true, "kinetic_energy": "F 73%, Ge 27%"}, {"frequency_cm-1": 167, "symmetry": "Bu (⊥ b)", "relative_intensity": 12, "raman_active": false, "kinetic_energy": "F 57%, Ge 43%"}, {"frequency_cm-1": 175, "symmetry": "Au (∥ b)", "relative_intensity": 0, "raman_active": false, "kinetic_energy": "F 83%, Ge 17%"}, {"frequency_cm-1": 177, "symmetry": "Bg", "relative_intensity": null, "raman_active": true, "kinetic_energy": "F 79%, Ge 21%"}, {"frequency_cm-1": 178, "symmetry": "Ag", "relative_intensity": null, "raman_active": true, "kinetic_energy": "F 81%, Ge 19%"}, {"frequency_cm-1": 187, "symmetry": "Bu (⊥ b)", "relative_intensity": 15, "raman_active": false, "kinetic_energy": "F 91%"}, {"frequency_cm-1": 191, "symmetry": "Au (∥ b)", "relative_intensity": 14, "raman_active": false, "kinetic_energy": "F 94%"}, {"frequency_cm-1": 193, "symmetry": "Ag", "relative_intensity": null, "raman_active": true, "kinetic_energy": "F 88%"}, {"frequency_cm-1": 193, "symmetry": "Bu (⊥ b)", "relative_intensity": 2, "raman_active": false, "kinetic_energy": "F 86%"}, {"frequency_cm-1": 198, "symmetry": "Bg", "relative_intensity": null, "raman_active": true, "kinetic_energy": "F 90%"}, {"frequency_cm-1": 212, "symmetry": "Au (∥ b)", "relative_intensity": 0, "raman_active": false, "kinetic_energy": "F 96%"}, {"frequency_cm-1": 212, "symmetry": "Bu (⊥ b)", "relative_intensity": 0, "raman_active": false, "kinetic_energy": "F 93%"}, {"frequency_cm-1": 216, "symmetry": "Ag", "relative_intensity": null, "raman_active": true, "kinetic_energy": "F 87%"}, {"frequency_cm-1": 219, "symmetry": "Bg", "relative_intensity": null, "raman_active": true, "kinetic_energy": "F 76%, Ge 24%"}, {"frequency_cm-1": 224, "symmetry": "Au (∥ b)", "relative_intensity": 5, "raman_active": false, "kinetic_energy": "F 93%"}, {"frequency_cm-1": 233, "symmetry": "Bu (⊥ b)", "relative_intensity": 10, "raman_active": false, "kinetic_energy": "F 90%"}, {"frequency_cm-1": 236, "symmetry": "Bu (⊥ b)", "relative_intensity": 24, "raman_active": false, "kinetic_energy": "F 87%"}, {"frequency_cm-1": 238, "symmetry": "Au (∥ b)", "relative_intensity": 4, "raman_active": false, "kinetic_energy": "F 91%"}, {"frequency_cm-1": 239, "symmetry": "Bg", "relative_intensity": null, "raman_active": true, "kinetic_energy": "F 94%"}, {"frequency_cm-1": 258, "symmetry": "Bu (⊥ b)", "relative_intensity": 5, "raman_active": false, "kinetic_energy": "F 97%"}, {"frequency_cm-1": 266, "symmetry": "Ag", "relative_intensity": null, "raman_active": true, "kinetic_energy": "F 89%"}, {"frequency_cm-1": 280, "symmetry": "Au (∥ b)", "relative_intensity": 1, "raman_active": false, "kinetic_energy": "F 87%"}, {"frequency_cm-1": 297, "symmetry": "Bg", "relative_intensity": null, "raman_active": true, "kinetic_energy": "F 97%"}, {"frequency_cm-1": 297, "symmetry": "Ag", "relative_intensity": null, "raman_active": true, "kinetic_energy": "F 83%, Ge 17%"}, {"frequency_cm-1": 299, "symmetry": "Au (∥ b)", "relative_intensity": 33, "raman_active": false, "kinetic_energy": "F 82%, Ge 18%", "motion": "stretches Ge–F"}, {"frequency_cm-1": 304, "symmetry": "Bg", "relative_intensity": null, "raman_active": true, "kinetic_energy": "F 92%"}, {"frequency_cm-1": 305, "symmetry": "Ag", "relative_intensity": null, "raman_active": true, "kinetic_energy": "F 91%"}, {"frequency_cm-1": 306, "symmetry": "Bu (⊥ b)", "relative_intensity": 27, "raman_active": false, "kinetic_energy": "F 70%, Ge 30%", "motion": "stretches Ge–F"}, {"frequency_cm-1": 318, "symmetry": "Bu (⊥ b)", "relative_intensity": 45, "raman_active": false, "kinetic_energy": "F 67%, Ge 33%"}, {"frequency_cm-1": 325, "symmetry": "Ag", "relative_intensity": null, "raman_active": true, "kinetic_energy": "F 99%"}, {"frequency_cm-1": 325, "symmetry": "Au (∥ b)", "relative_intensity": 26, "raman_active": false, "kinetic_energy": "F 63%, Ge 37%"}, {"frequency_cm-1": 326, "symmetry": "Bg", "relative_intensity": null, "raman_active": true, "kinetic_energy": "F 98%"}, {"frequency_cm-1": 332, "symmetry": "Au (∥ b)", "relative_intensity": 18, "raman_active": false, "kinetic_energy": "F 63%, Ge 37%"}, {"frequency_cm-1": 334, "symmetry": "Ag", "relative_intensity": null, "raman_active": true, "kinetic_energy": "F 97%"}, {"frequency_cm-1": 348, "symmetry": "Bu (⊥ b)", "relative_intensity": 18, "raman_active": false, "kinetic_energy": "F 65%, Ge 35%"}, {"frequency_cm-1": 354, "symmetry": "Ag", "relative_intensity": null, "raman_active": true, "kinetic_energy": "F 86%", "motion": "stretches Ge–F"}, {"frequency_cm-1": 358, "symmetry": "Au (∥ b)", "relative_intensity": 50, "raman_active": false, "kinetic_energy": "F 74%, Ge 26%"}, {"frequency_cm-1": 361, "symmetry": "Bg", "relative_intensity": null, "raman_active": true, "kinetic_energy": "F 84%, Ge 16%"}, {"frequency_cm-1": 366, "symmetry": "Bu (⊥ b)", "relative_intensity": 4, "raman_active": false, "kinetic_energy": "F 78%, Ge 22%"}, {"frequency_cm-1": 372, "symmetry": "Au (∥ b)", "relative_intensity": 9, "raman_active": false, "kinetic_energy": "F 78%, Ge 22%"}, {"frequency_cm-1": 384, "symmetry": "Bu (⊥ b)", "relative_intensity": 0, "raman_active": false, "kinetic_energy": "F 78%, Ge 22%", "motion": "stretches Ge–F"}, {"frequency_cm-1": 412, "symmetry": "Bg", "relative_intensity": null, "raman_active": true, "kinetic_energy": "F 83%, Ge 17%", "motion": "stretches Ge–F"}, {"frequency_cm-1": 442, "symmetry": "Bg", "relative_intensity": null, "raman_active": true, "kinetic_energy": "F 95%", "motion": "stretches Ge–F"}, {"frequency_cm-1": 445, "symmetry": "Ag", "relative_intensity": null, "raman_active": true, "kinetic_energy": "F 97%", "motion": "stretches Ge–F"}, {"frequency_cm-1": 479, "symmetry": "Ag", "relative_intensity": null, "raman_active": true, "kinetic_energy": "F 75%, Ge 25%", "motion": "stretches Ge–F"}, {"frequency_cm-1": 485, "symmetry": "Bu (⊥ b)", "relative_intensity": 76, "raman_active": false, "kinetic_energy": "F 78%, Ge 22%", "motion": "stretches Ge–F"}, {"frequency_cm-1": 489, "symmetry": "Ag", "relative_intensity": null, "raman_active": true, "kinetic_energy": "F 98%", "motion": "stretches Ge–F"}, {"frequency_cm-1": 497, "symmetry": "Au (∥ b)", "relative_intensity": 4, "raman_active": false, "kinetic_energy": "F 78%, Ge 22%", "motion": "stretches Ge–F"}, {"frequency_cm-1": 498, "symmetry": "Bg", "relative_intensity": null, "raman_active": true, "kinetic_energy": "F 86%", "motion": "stretches Ge–F"}, {"frequency_cm-1": 506, "symmetry": "Bu (⊥ b)", "relative_intensity": 100, "raman_active": false, "kinetic_energy": "F 78%, Ge 22%", "motion": "stretches Ge–F"}, {"frequency_cm-1": 511, "symmetry": "Bg", "relative_intensity": null, "raman_active": true, "kinetic_energy": "F 93%", "motion": "stretches Ge–F"}, {"frequency_cm-1": 514, "symmetry": "Au (∥ b)", "relative_intensity": 0, "raman_active": false, "kinetic_energy": "F 76%, Ge 24%", "motion": "stretches Ge–F"}, {"frequency_cm-1": 536, "symmetry": "Au (∥ b)", "relative_intensity": 3, "raman_active": false, "kinetic_energy": "F 79%, Ge 21%", "motion": "stretches Ge–F"}, {"frequency_cm-1": 545, "symmetry": "Bu (⊥ b)", "relative_intensity": 0, "raman_active": false, "kinetic_energy": "F 78%, Ge 22%", "motion": "stretches Ge–F"}, {"frequency_cm-1": 564, "symmetry": "Bg", "relative_intensity": null, "raman_active": true, "kinetic_energy": "F 79%, Ge 21%", "motion": "stretches Ge–F"}, {"frequency_cm-1": 574, "symmetry": "Ag", "relative_intensity": null, "raman_active": true, "kinetic_energy": "F 83%, Ge 17%", "motion": "stretches Ge–F"}, {"frequency_cm-1": 575, "symmetry": "Au (∥ b)", "relative_intensity": 19, "raman_active": false, "kinetic_energy": "F 76%, Ge 24%", "motion": "stretches Ge–F"}, {"frequency_cm-1": 579, "symmetry": "Bu (⊥ b)", "relative_intensity": 26, "raman_active": false, "kinetic_energy": "F 75%, Ge 25%", "motion": "stretches Ge–F"}, {"frequency_cm-1": 631, "symmetry": "Bg", "relative_intensity": null, "raman_active": true, "kinetic_energy": "F 100%", "motion": "stretches Ge–F"}, {"frequency_cm-1": 632, "symmetry": "Ag", "relative_intensity": null, "raman_active": true, "kinetic_energy": "F 100%", "motion": "stretches Ge–F"}, {"frequency_cm-1": 677, "symmetry": "Bu (⊥ b)", "relative_intensity": 18, "raman_active": false, "kinetic_energy": "F 71%, Ge 29%", "motion": "stretches Ge–F"}, {"frequency_cm-1": 679, "symmetry": "Au (∥ b)", "relative_intensity": 10, "raman_active": false, "kinetic_energy": "F 70%, Ge 30%", "motion": "stretches Ge–F"}]}, "structure": {"cell": {"a": 8.325, "b": 7.559, "c": 7.678, "beta": 93.79}, "sites": [["Ge", "2a", 0, 0, 0], ["Ge", "4e", 0.2014, 0.0624, 0.62], ["Ge", "4e", 0.3981, 0.6368, 0.6718], ["F", "4e", 0.0471, 0.1343, 0.1836], ["F", "4e", 0.1394, 0.6661, 0.5887], ["F", "4e", 0.1654, 0.1035, 0.8895], ["F", "4e", 0.3347, 0.5617, 0.8809], ["F", "4e", 0.3482, 0.6204, 0.2339], ["F", "4e", 0.3744, 0.2113, 0.6608]], "relaxed_in": "r²SCAN+rVV10", "starting_structure": "a measured one from the Crystallography Open Database"}, "ground_state": {"method": "r²SCAN+rVV10", "program": "dft", "energy_above_hull_meV_per_atom": 6, "magnetic_order": "none"}, "notes_on_the_results": {"notes": ["The Born charges, as means over directions and each element's atoms, are 3.08 for Ge and −1.28 for F. A line's dipole needn't follow from the mean Born charges, since their principal values run from 2.51 to 4.49 for Ge and from −2.84 to −0.46 for F.", "The remaining notes are on the crystal's structure and ground state.", "Its volume ends 6% smaller than in the measured structure from which it began, which is beyond the usual error."]}, "run_times": {"this_property": ["r²SCAN+rVV10 finite-difference Γ-point phonons with their ground state (34 atoms, 3×3×3 k-mesh): 7.9 min on 16 vCPUs (AMD EPYC).", "r²SCAN DFPT permittivity and Born charges with their ground state (34 atoms, 3×3×3 k-mesh, further k-points of its own for the field's response): 26 s on 16 vCPUs (AMD EPYC).", "Together these used 2.2 vCPU-hours."]}}